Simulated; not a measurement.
{"material": "amorphous Zn₅₈Sn₃₀Ga₁₂ oxide", "nominal_atomic_percent": {"Ga": 5.08, "O": 57.63, "Sn": 12.71, "Zn": 24.58}, "how_its_cells_were_made": "The learned potential PET-MAD-S 1.6 cooled 6 melts of about 100 atoms (starting temperature 3200 to 4100 K) at 71 to 230 K/ps, with its pressure corrected to DFT's, to 45% of their starting temperature, and then to 300 K in a few ps. VASP, in r²SCAN+rVV10 without spin, then relaxed each glass's atoms and volume at 0 K. Springs kept the hot anions from pairing. So fast a quench leaves more disorder than a real glass has, and the composition may really crystallise or unmix.", "cell": "Number 5 of 6. One cell's values scatter about the glass's.", "atoms_in_the_cell": {"Ga": 6, "O": 60, "Sn": 13, "Zn": 25}, "structure": {"method": "A learned potential's quench, last relaxed in r²SCAN+rVV10 by our DFT code.", "cubic_cell_side_angstrom": 10.865, "positions_angstrom": {"Ga": [[3.88, 8.73, 9.08], [3.16, 3.43, 9.96], [9.78, 7.43, 4.13], [1.78, 0.21, 8.22], [4.03, 6.65, 3.26], [8.64, 0.89, 3.65]], "O": [[2.4, 6.35, 4.04], [8.4, 10.48, 10.46], [3.19, 9.06, 4.74], [7.52, 3.18, 0.26], [5.29, 10.34, 3.14], [7.88, 7.79, 10.72], [8.23, 7.92, 4.93], [0.96, 0.81, 3.53], [8.09, 2.38, 7.71], [9.13, 10.77, 7.2], [7.68, 5.11, 9.23], [0.11, 8.72, 4.87], [1.51, 7.01, 7.06], [2.99, 3.02, 6.31], [10.58, 8.72, 10.82], [5.56, 7.16, 4.19], [4.28, 7.55, 1.71], [4.3, 7.46, 7.9], [3.55, 1.96, 8.89], [2.04, 0.16, 10.18], [0.64, 1.86, 8.44], [9.17, 1.96, 5.04], [1.63, 5.83, 1.27], [4.42, 4.79, 3.19], [0.48, 9.65, 8.28], [5.81, 9.04, 6.01], [7.11, 8.66, 2.13], [9.46, 10.44, 2.57], [5.4, 2.42, 3.19], [9.96, 7.81, 2.35], [10.19, 1.96, 0.6], [5.56, 3.79, 8.59], [10.29, 3.61, 2.89], [4.46, 3.56, 0.42], [10.54, 5.79, 4.36], [6.05, 3.45, 5.97], [9.44, 7.79, 8.19], [4.1, 5.54, 6.19], [7.91, 4.47, 3.74], [6.81, 5.5, 1.29], [3.38, 1.1, 1.75], [1.89, 9.38, 2.14], [0.42, 3.21, 5.9], [3.41, 10.15, 8.01], [5.71, 0.86, 0.05], [2.18, 3.36, 3.58], [1.31, 0.37, 6.36], [2.33, 4.61, 8.84], [6.86, 6.19, 6.93], [0.08, 6.1, 9.73], [9.05, 4.89, 6.53], [3.5, 0.87, 4.68], [4.92, 6.13, 10.38], [1.83, 3.14, 0.36], [5.49, 0.85, 6.63], [7.89, 1.8, 2.27], [7.34, 0.01, 4.64], [2.35, 8.0, 9.94], [5.22, 8.9, 10.33], [9.68, 5.23, 0.78]], "Sn": [[4.69, 2.56, 7.28], [5.31, 7.1, 6.24], [6.16, 4.5, 10.45], [1.75, 1.84, 5.07], [7.34, 4.24, 7.44], [3.7, 3.05, 2.25], [3.26, 10.39, 3.16], [8.89, 9.06, 1.14], [6.62, 8.98, 4.12], [8.43, 4.1, 1.83], [9.64, 3.98, 4.84], [0.6, 7.68, 8.67], [6.08, 7.38, 0.74]], "Zn": [[8.59, 6.94, 6.69], [7.51, 0.81, 6.58], [0.32, 9.79, 3.22], [6.53, 10.2, 10.22], [9.89, 1.81, 7.28], [0.77, 1.64, 10.37], [0.2, 1.96, 2.25], [6.06, 1.06, 1.91], [1.84, 7.77, 5.3], [8.96, 6.33, 9.86], [1.5, 9.46, 0.28], [3.84, 0.76, 10.63], [4.08, 10.1, 6.19], [6.07, 4.12, 4.11], [5.52, 1.1, 4.62], [0.05, 6.91, 0.92], [9.32, 9.71, 8.84], [3.05, 5.98, 7.76], [0.53, 4.54, 0.06], [1.02, 5.2, 3.05], [10.65, 9.95, 6.32], [1.4, 3.5, 7.58], [3.12, 4.61, 4.9], [8.38, 1.48, 0.26], [3.15, 6.59, 0.34]]}}, "density": {"method": "The volume that VASP's r²SCAN+rVV10 gave after the learned potential's quench.", "known_error": "It was 4% from the measured density (root mean square) in 45 oxide glasses and dense films.", "g_per_cm3": 5.9}, "thermal_conductivity": {"method": "Calculated by the harmonic theory of Allen and Feldman, in r²SCAN+rVV10 without spin, by our plane-wave PAW DFT code. That relaxed the cell's atoms again at its volume, to 0.003 eV/Å, and found its force constants by perturbation theory, at 500 eV and Γ. They were interpolated to 4×4×4 wavevectors, with the long-ranged forces of the Born charges. A mode's diffusivity sums its couplings to the others by the heat flux, and we gave that sum's delta function a Gaussian's standard deviation of 0.95 meV, which is four spacings of the lower half of the modes. The modes have Bose–Einstein statistics, and the structure is frozen at every temperature. Anharmonicity, the long free paths of sound waves, any electrons' heat and a film's interfaces are left out.", "known_error": "It usually reads low, and it failed its check on films. For about 55 bulk oxide glasses at room temperature, it gave a median 0.8 of the measured value, and 0.65 to 1.1 for eight in ten. About a quarter of those were measured as diffusivities, which we multiplied by our own heat capacities. For 19 oxide and nitride films the median was 0.8 too, but that range was 0.5 to 1.6, and it predicted the changes between one laboratory's films no better than assuming none. In–Zn and In–Ga–Zn oxides read 0.45 to 0.75, and no oxide of Hf or Zr could be checked. Other temperatures are nearly unchecked, and the cold values can be much lower still, as Si₃N₄'s was at 100 K.", "cautions": ["Some of these results are doubtful; see the notes after them."], "at_300_k_w_per_m_k": 0.806, "along_x_y_and_z_at_300_k_w_per_m_k": [0.888, 0.725, 0.805], "by_temperature_w_per_m_k": {"100 K": 0.464, "150 K": 0.604, "200 K": 0.697, "250 K": 0.761, "300 K": 0.806, "400 K": 0.86, "500 K": 0.89, "600 K": 0.907}, "notes_on_the_results": {"cautions": ["In this cell, some interpolated modes away from Γ are imaginary, and are left out."]}}, "dielectric_response": {"method": "Perturbation theory in r²SCAN+rVV10 by our DFT code, on a shifted 2×2×2 mesh, with the ions' part from the harmonic modes at Γ. One soft mode can dominate that part in a cell.", "known_error": "These weren't themselves checked against measurements. In 356 oxide cells both constants were a median 2% above those of a method in VASP, whose static constant erred by about 25% against measured oxides. That one was 1.6 to 1.8 times too high for five of nine films with much La or Zr, and only 0.4 to 0.6 of the four highest measured constants, those of Nb₂O₅, SrTa₂O₆, LaLuO₃ and a bismuth borate.", "electronic_dielectric_constant": 4.14, "static_dielectric_constant": 14.8, "mean_born_charges_e": {"Ga": 2.9, "O": -2.05, "Sn": 4.0, "Zn": 2.14}}, "notes_on_the_results": {"remarks": ["1 of the 6 melts showed Bragg peaks at first, and ended amorphous only when cooled again, faster."]}, "run_times": ["r²SCAN+rVV10 relaxation, perturbation theory with a field and Allen–Feldman sums in our DFT code (104 atoms): 554 s on 16 vCPUs (AMD EPYC)."]}